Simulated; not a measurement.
{"formula": "Rb2CeY2S6", "space_group": "C2/m", "property": "band gap", "method": {"name": "HSE06, without phonons or spin–orbit coupling, but for the values that name the coupling", "program": "dft", "known_error": "In our three tests on gaps that end in an empty f level, HSE06 without spin–orbit coupling lay 0 to 1.1 eV above the measured optical gap."}, "notes": ["Coordinates of k are in the reciprocal axes of the conventional cell.", "The remaining notes are on the crystal's structure and ground state.", "r²SCAN leaves the 4f electron of trivalent Ce at the Fermi level, which can make an insulator a metal. A partly filled 4f shell has several states in r²SCAN, and a calculation can end in one that is up to 0.1 eV per atom above the lowest."], "caution": "The crystal's structure or ground state is in some doubt; see the notes after the results.", "structure": {"cell": {"a": 6.962, "b": 12.065, "c": 8.08, "beta": 106.86}, "sites": [["Rb", "4g", 0, 0.1679, 0], ["Ce", "2c", 0, 0, 0.5], ["Y", "4h", 0, 0.3338, 0.5], ["S", "4i", 0.2665, 0, 0.3107], ["S", "8j", 0.2286, 0.1664, 0.6891]], "relaxed_in": "r²SCAN+rVV10", "starting_structure": "a calculated one from the Alexandria database"}, "values": {"band_gap_eV": 2.58, "gap_type": "indirect, but nearly direct", "valence_top_at": "Γ", "conduction_bottom_at": "zone-boundary point k = (0, 1, 0)", "least_direct_gap_eV": 2.6, "least_direct_gap_at": "zone-boundary point k = (0, 1, 0)", "band_gap_with_spin_orbit_eV": 2.49}, "ground_state": {"method": "r²SCAN+rVV10", "program": "dft", "energy_above_hull_meV_per_atom": 29, "band_gap_eV": 1.5, "magnetic_order": "none"}, "notes_on_the_results": {"notes": ["The gap with spin–orbit coupling is HSE06's, less the 0.09 eV that the coupling takes from the gap in r²SCAN on this structure.", "The remaining notes are on the crystal's structure and ground state.", "Its Ce comes out tetravalent, with no moment, which is doubtful in a compound without N, O, F or Cl: in our tests Ce was trivalent in all 30 such compounds that had a gap and a measured structure, though most of their formulas ask for that. So the real crystal, if it exists, may have moments on Ce, and then a narrower gap or none, whatever the method's usual error."]}, "run_times": {"this_property": ["HSE06 single point with band energies (11 atoms, 48 k-points, bands at 4 k-points): 82 s on 16 vCPUs (AMD EPYC).", "r²SCAN single point, 2 runs (11 atoms): 11 s (30 k-points) and 19 s (108 k-points) on 4 vCPUs (Intel Xeon).", "r²SCAN single point with band energies (11 atoms, 30 k-points, bands at 77 k-points): 12 s on 16 vCPUs (Intel Xeon).", "r²SCAN single point with band energies (11 atoms, 30 k-points, bands at 50 k-points): 17 s on 4 vCPUs (Intel Xeon).", "r²SCAN+SOC single point with band energies (11 atoms, 30 k-points, with a search for the band edges over many further k-points): 14 s on 16 vCPUs (AMD EPYC).", "Together these used 32 vCPU-minutes.", "Of these, the runs added for a study of the band edges with spin–orbit coupling (methods run: r²SCAN, r²SCAN+SOC) used 10 vCPU-minutes.", "A calculation may also rest on runs that weren't added for it."]}}